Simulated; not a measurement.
{"formula": "SrBe3O4", "space_group": "P-62c", "property": "point defect", "of": {"defect": "Sr vacancy"}, "method": {"name": "r²SCAN supercell at one k-point, searched from several starting structures in PBEsol, corrected for its size, and set against HSE06's band edges", "program": "VASP 6.6.1, with our DFT code for the band edges and the permittivity, and pydefect 0.10.1 for the correction", "known_error": "This sort of defect wasn't checked systematically, but donors' levels deeper than 0.1 eV were 0.4 eV from measured ones on average, and anion vacancies' 0.6 eV, and localised holes were up to 0.8 eV too deep; formation energies were 0.5 eV off for Schottky and Frenkel pairs, nearly all in halides, and a like calculation of neutral oxygen vacancies was 0.8 eV off."}, "notes": ["Charges from +2 to −2 were calculated, in a supercell of 112 atoms whose images lie 10.0 Å apart. There, at one mean-value k-point, away from Γ, VASP relaxed 29 defect structures with PBEsol, and then, with r²SCAN, the best at each charge that the defect held. A relaxation stops, often at its first step in the second functional, once it is predicted to gain under 4 meV more in the first or 8 meV in the second, and that gain is counted. One that runs out of steps may have up to 50 meV left. The size correction (after Kumagai and Oba) uses a static permittivity of 8.0 to 8.8 by axis.", "At a charge of 0 or above, the vacancy's holes can bond the anions around it in many ways. So further starting structures brought those anions together, or moved one towards the empty site. The most promising new structures, if any, were also relaxed in r²SCAN, and count where it finds them clearly lower. A still lower one isn't ruled out.", "The remaining notes are on the crystal's structure and ground state.", "The gap in r²SCAN is typically 20 to 30% too narrow, by our tests."], "caution": "Some of these results are doubtful; see the notes after them.", "values": {"host_band_gap_eV": 5.72, "stable_charges": [0, -1, -2], "further_charges_may_be_stable": true, "transition_levels": [{"charges": "0/-1", "above_valence_band_eV": null, "below_conduction_band_eV": null}, {"charges": "-1/-2", "above_valence_band_eV": 2.08, "below_conduction_band_eV": 3.64, "kind": "hole localised at the defect"}], "formation_energy_with_fermi_level_at_valence_band_top_eV": {"0": null, "-1": 5.14, "-2": 7.23}, "formation_energy_with_fermi_level_in_mid_gap_eV": 1.5, "growth_for_these_energies": {"favours_the_defect": "most", "chemical_potentials_from_elements_at_0_K_eV": {"Sr": -4.94}, "in_equilibrium_with": ["O₂ gas at 1000 K and 1 bar", "solid BeO from the Materials Project"]}, "opposite_growth": {"chemical_potentials_from_elements_at_0_K_eV": {"Sr": -0.02}, "in_equilibrium_with": ["solid SrBe₁₃ from the Materials Project", "solid SrO from the Materials Project"], "adds_to_formation_energy_eV": 4.92}, "unpaired_electrons": {"-1": 1, "-2": 0}, "capture_of_a_carrier": {"charge_before": -1, "captures": "electron", "zero_phonon_line_eV": 3.64, "relaxation_energy_eV": 1.31, "mean_phonon_energy_meV": 81, "huang_rhys_factor": 16.2, "classical_barrier_to_nonradiative_capture_eV": 1.03, "emission_peak_if_radiative_eV": 2.33, "emission_width_at_300_K_eV": 0.8}}, "structure": {"cell": {"a": 4.587, "c": 8.917}, "sites": [["Sr", "2c", "1/3", "2/3", 0.25], ["Be", "2a", 0, 0, 0], ["Be", "4f", "1/3", "2/3", 0.5711], ["O", "2d", "2/3", "1/3", 0.25], ["O", "6g", 0.3344, 0, 0]], "relaxed_in": "r²SCAN", "starting_structure": "a measured one from the Crystallography Open Database"}, "ground_state": {"method": "r²SCAN", "program": "our DFT code", "energy_above_hull_meV_per_atom": 0, "magnetic_order": "none"}, "notes_on_the_results": {"notes": ["Aligned by the mean electrostatic potential, HSE06's valence-band top lies 0.81 eV below r²SCAN's, and its conduction-band bottom 0.27 eV above r²SCAN's, whose gap is 4.65 eV with the supercell's settings. Unless it is said below, a deep level stays put while those edges move, so its depth changes by that edge's shift.", "The level (0/−1) isn't given: a further hole may well be held like the one before it, but this method can't show how deeply. At the level (−1/−2) the hole is localised on a single O (one with 2 Be and 2 Sr neighbours). Its energy is taken from the orbital that it empties, in the distorted cell with that orbital filled, since r²SCAN would spread it out, and moves with the valence-band top from r²SCAN to HSE06. It isn't known whether the defect can turn positive.", "At a charge of −2, its 9 nearest O (at first 2.65 to 2.70 Å away) move by up to 0.3 Å outwards, and its 8 nearest Be (at first 2.86 to 3.09 Å away) move about 0.05 Å inwards. At a charge of −1 the defect has the localised hole. 80% of its orbital is on one O. The O's 2 bonds to Be, of 1.58 Å, lengthen by 0.07 Å, and its 2 bonds to Sr, of 2.49 to 2.53 Å, lengthen by between 0.18 and 0.33 Å. The O moves 0.29 Å relative to those neighbours.", "At a charge of −1 the defect can capture an electron from the conduction-band bottom, which frees 3.64 eV. The atoms then move, by 2.8 amu^½ Å in mass-weighted distance, and give 1.31 eV to phonons, so the emission peaks at 2.33 eV. Of that relaxation, 0.39 eV is the correction for the cell's size, mostly for the ions' polarisation beyond it. The motion and its forces are only those within the cell. By the forces that set off that motion, the phonons' mean energy is 81 meV, and so the Huang–Rhys factor is 16. That makes the band 0.77 eV wide at half its height in the cold, and 0.80 eV at 300 K. The two states' parabolas cross 1.0 eV up, which is the classical barrier to capture without light. Any error in HSE06's gap passes into these energies. Stiff modes rule the phonons' mean energy, so the Huang–Rhys factor is a lower bound. In our tests in GaN, this method's emission peaks were 0.15 to 0.9 eV too low.", "These further numbers aren't settled. States at a charge of +1 and 0 aren't counted, since this method can't put a further, loosely held hole on the same footing as the trapped first one. If they are counted, then by r²SCAN's own states, at +2, +1, 0, −1 and −2, without the trapped one, (+1/0) lies 0.78 eV above the valence-band top, (0/−2) lies 1.30 eV above the valence-band top and the metastable (0/−1) lies 1.93 eV above the valence-band top. A carrier in a wide orbital is counted from its band edge there, and moves with it from r²SCAN to HSE06. The energy of so spread a hole depends on the cell. At its one k-point, the perfect crystal's highest filled level lies 0.18 eV below the valence-band top.", "By this method a hole also traps itself in the perfect crystal, by 0.70 eV, so no more than the rest of its depth binds it to the defect.", "These numbers aren't settled, and are only for information. With the Fermi level at the valence-band top, the formation energy came out at 4.89 eV or less at a charge of 0. A bound isn't a run's energy, but that of the next charge with a weakly bound carrier added.", "O₂ is taken as no richer than at 1000 K and 1 bar, and all else is at 0 K. With the Fermi level less than 2.11 eV below the conduction-band bottom its energy is below zero, so it would form until it had pushed the Fermi level back.", "HSE06 often makes so wide a gap too narrow, by a few tenths of an eV or, in the widest, by over 2 eV, so levels may lie further from one edge or both than is given, and one just inside the true gap may be missed. The edges' error also passes into the formation energies of charged states, and of those with a shallow or localised carrier."]}, "run_times": {"this_property": ["Our DFT code, r²SCAN single point (16 atoms, 75 k-points): 10 s on 4 vCPUs (AMD EPYC).", "Our DFT code, HSE06 single point with band energies (16 atoms, 48 k-points, bands at 1 k-point): 12 s on 16 vCPUs (AMD EPYC).", "Our DFT code, r²SCAN single point with band energies (16 atoms, 196 k-points, bands at 4 k-points): 14 s on 4 vCPUs (Intel Xeon).", "Our DFT code, r²SCAN DFPT Γ-point phonons, permittivity and Born charges with their ground state (16 atoms, 75 k-points, further k-points of its own for the field's response): 21 s on 16 vCPUs (AMD EPYC).", "pydefect, finite-size charge corrections, 35 runs: 2 to 11 s each on 4 vCPUs (AMD EPYC), summing to 2.0 min.", "Its runs, timed or not, include those on the perfect crystal, and any on an element, but not those behind its hull of competing phases."]}}